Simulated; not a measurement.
{"formula": "BiCuZrS4", "space_group": "Imma", "property": "quasiparticle band gap", "method": {"name": "G₀W₀ from r²SCAN with the DFT code's correction for the incomplete basis, without phonons or spin–orbit coupling, but for the values that name the coupling", "program": "The DFT code, with the basis correction from", "known_error": "In our tests on 40 compounds of Cu, G₀W₀ from r²SCAN with the basis correction and the self-energy's diagonal alone missed 26 measured band gaps by 0.3 eV on average (by 14% in the median) and by 0.8 at worst, and was too wide in 6 and too narrow in 20. It lay from 0.19 eV below to 0.78 eV above the 14 measured optical gaps, which excitons can lower, and differed from them by 7% in the median. Spin–orbit coupling was included in those tests."}, "notes": ["For the gap with spin–orbit coupling, each band edge is moved as the coupling moves it in r²SCAN.", "Coordinates of k are in the reciprocal axes of the conventional cell."], "values": {"band_gap_eV": 0.97, "gap_type": "indirect", "valence_top_at": "zone-boundary point k = (0, 0, 1)", "conduction_bottom_at": "Γ", "least_direct_gap_eV": 1.17, "least_direct_gap_at": "zone-boundary point k = (0, 0, 1)", "numerical_error_eV": 0.25, "quasiparticle_weight_at_valence_top": 0.72, "quasiparticle_weight_at_conduction_bottom": 0.74, "gap_between_the_same_states_in_r²SCAN_eV": 0.43, "gap_between_the_same_states_with_bare_exchange_eV": 7.5, "band_gap_with_spin_orbit_eV": 0.92, "least_direct_gap_with_spin_orbit_eV": 1.12}, "structure": {"cell": {"a": 7.525, "b": 7.606, "c": 10.916}, "sites": [["Bi", "4a", 0, 0, 0], ["Cu", "4e", 0, 0.25, 0.6227], ["Zr", "4c", 0.25, 0.25, 0.25], ["S", "8h", 0, 0.0115, 0.2551], ["S", "8i", 0.2327, 0.25, 0.4845]], "relaxed_in": "r²SCAN", "starting_structure": "a calculated one from the Alexandria database"}, "ground_state": {"method": "r²SCAN", "program": "dft", "energy_above_hull_meV_per_atom": 17, "band_gap_eV": 0.43, "band_gap_with_spin_orbit_eV": 0.38, "magnetic_order": "none"}, "notes_on_the_results": {"notes": ["On 48 k-points, with the screening and the empty bands cut off at 100 eV, G₀W₀'s gap is an unconverged 0.70 eV between the final edge states. Extrapolating the mesh, from 16 and 48 points, changes that by +0.01 eV. The DFT code's own correction for the incomplete basis, taken from two further runs on that finer mesh, one without it and one with it and with the program's own choice of bands and screening cutoff, changes it by +0.26 eV. The numerical error is about ±0.25 eV, mostly from the basis. The basis's share of that error isn't measured for this crystal, but is taken as 40% of the correction, and at least 0.25 eV.", "The compact d levels of Cu converge very slowly with the basis in GW, so where they form a band edge, the gap rests on the DFT code's correction for that basis, and may be off by a few tenths of an eV.", "With the coupling, r²SCAN's least direct gap is 0.57 eV. Its bands are taken not to be inverted, since the states on the gap's two sides don't exchange their weights on the elements.", "As is usual, this G₀W₀ takes only the self-energy's diagonal, and linearises the quasiparticle equation. The weights Z are from the runs without the basis correction.", "The DFT code gives the quasiparticle levels and their correction for the basis, and our own scripts extrapolate them in k-points and interpolate them onto a denser mesh of k-points."]}, "run_times": {"this_property": ["G₀W₀@r²SCAN quasiparticle energies with their ground state (14 atoms, 16 k-points, 779 bands, 100 eV screening cutoff): 53 s on 4 vCPUs (Intel Xeon).", "G₀W₀@r²SCAN quasiparticle energies with their ground state (14 atoms, 48 k-points, 779 bands, 100 eV screening cutoff): 56 s on 16 vCPUs (AMD EPYC).", "r²SCAN single point with band energies, 2 runs (14 atoms): 15 s (72 k-points, bands at 12 k-points) and 20 s (48 k-points, bands at 9 k-points) on 4 vCPUs (Intel Xeon).", "G₀W₀@r²SCAN quasiparticle energies without the basis correction, with their ground state (14 atoms, 48 k-points, 779 bands, 100 eV screening cutoff): 93 s on 4 vCPUs (Intel Xeon).", "G₀W₀@r²SCAN quasiparticle energies with the basis correction, with their ground state (14 atoms, 48 k-points, 461 bands, 100 eV screening cutoff): 83 s on 4 vCPUs (Intel Xeon).", "r²SCAN+SOC single point with band energies, 2 runs (14 atoms, 48 k-points): 15 s (bands at 9 k-points) and 28 s (with a search for the band edges over many further k-points) on 16 vCPUs (Intel Xeon).", "Together these used 44 vCPU-minutes."]}}